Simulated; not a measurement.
{"formula": "Ni2CoSe6", "space_group": "C2/m", "property": "one free layer's structure and bands, and the energy to peel it off the crystal", "method": {"name": "r²SCAN+rVV10", "program": "dft", "known_error": "In our tests its exfoliation energies lay within the wide scatter of measurements for three crystals and 35% under the one measurement for a fourth, and of gapless layers only graphene has been compared, whose work function it put 0.3 eV too low."}, "notes": ["Energies are for each Å² that the layer has in the crystal.", "The layer's values leave out spin–orbit coupling.", "The shortest contact between the crystal's layers is Se–Se.", "The layer was relaxed with about 14 Å of vacuum between its images, keeping its symmetry, and wasn't tested for distortions or unstable vibrations. Its cell is converged to about 0.3% by its stress, with any steps made between relaxations in fixed cells.", "The space group and the ground state are the bulk crystal's, as are the sizes of the errors in the later notes, though their warnings about the method hold for the layer too."], "caution": "Some of these results are doubtful; see the notes after them.", "values": {"exfoliation_energy_meV_per_Å2": 26.1, "exfoliation_energy_meV_per_atom": 94, "exfoliation_energy_without_relaxing_the_layer_meV_per_Å2": 34.2, "exfoliation_energy_from_a_better_stacking_meV_per_Å2": 33.0, "layer_band_gap_eV": 0.0, "layer_states_at_fermi_level_per_eV_per_atom": 0.26, "layer_work_function_eV": 5.51, "layer_magnetic_order": "none", "layer_thickness_between_outermost_nuclei_Å": 2.64, "layer_strain_when_freed_percent": {"least": -4.7, "greatest": -2.2}, "layer_spacing_in_the_crystal_Å": 5.35, "shortest_contact_between_layers_Å": 3.14}, "structure": {"free_layer": {"layer_group_in_its_standard_setting": "c2/m11", "cell": {"a": 3.402, "b": 9.006, "gamma": 100.89}, "columns": ["element", "x", "y", "height_Å"], "atoms": [["Ni", 0.3338, 0.6675, -0.004], ["Ni", 0.6662, 0.3325, 0.004], ["Co", 0.0, 0.0, 0.0], ["Se", 0.5553, 0.1105, -1.322], ["Se", 0.8899, 0.7798, -1.314], ["Se", 0.2213, 0.4425, -1.302], ["Se", 0.7787, 0.5575, 1.302], ["Se", 0.1101, 0.2202, 1.314], ["Se", 0.4447, 0.8895, 1.322]], "relaxed_in": "r²SCAN+rVV10"}, "bulk_crystal": {"cell": {"a": 10.697, "b": 3.569, "c": 10.618, "beta": 121.68}, "sites": [["Ni", "4i", 0.3332, 0, 0.6672], ["Co", "2a", 0, 0, 0], ["Se", "4i", 0.1061, 0, 0.4385], ["Se", "4i", 0.2266, 0, 0.2249], ["Se", "4i", 0.44, 0, 0.1054]], "relaxed_in": "r²SCAN+rVV10", "starting_structure": "a calculated one from the Alexandria database"}}, "ground_state": {"method": "r²SCAN+rVV10", "program": "dft", "energy_above_hull_meV_per_atom": 34, "magnetic_order": "none"}, "notes_on_the_results": {"notes": ["By an estimate from runs of rigid layers, the crystal would gain 6.9 meV/Å² by sliding its layers to another stacking."]}, "run_times": {"this_property": ["r²SCAN+rVV10 single point, 43 runs (9 atoms): from 15 s (96 k-points, cell with vacuum) to 1.8 min (1,248 k-points) on 16 vCPUs, summing to 29 min.", "r²SCAN+rVV10 relaxation in a fixed cell, 10 runs (9 atoms, 96 k-points, cell with vacuum): from 21 s (4 steps) to 69 s (spin-polarised, 7 steps) on 16 vCPUs (AMD EPYC), summing to 8.5 min.", "r²SCAN+rVV10 single point with band energies (9 atoms, 96 k-points, bands at 157 k-points, cell with vacuum): 24 s on 16 vCPUs (AMD EPYC).", "Together these used 10 vCPU-hours."]}}